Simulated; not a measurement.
{"formula": "GdPdBi", "space_group": "F-43m", "property": "the elastic constants, and the bulk, shear and Young's moduli, in a hybrid", "method": {"name": "small strains in a hybrid, starting from the crystal as relaxed in r²SCANh", "program": "dft", "run_in": "r²SCANh", "as_run": ["The DFT code strained the relaxed crystal in r²SCANh. Its stresses aren't corrected for its coarse k-mesh, since r²SCAN may not hold this insulator's state."], "in_general": "The crystal is strained slightly along each independent direction, in the hybrid that relaxed it and its own magnetic order. Each cell's atoms are relaxed on a coarse k-mesh, and r²SCAN's change of stress on a fine one corrects for that, except in a magnetic or correlated insulator, or where a strain nearly closes r²SCAN's gap. The moduli are Hill's means at 0 K. The DFT code relaxes the crystal and each strained cell's atoms, and gives the stresses. Our own scripts combine them and fit the constants."}, "notes": ["The DFT code strained the relaxed crystal in r²SCANh. Its stresses aren't corrected for its coarse k-mesh, since r²SCAN may not hold this insulator's state."], "structure": {"cell": {"a": 6.719}, "sites": [["Gd", "4a", 0, 0, 0], ["Pd", "4c", 0.25, 0.25, 0.25], ["Bi", "4b", 0.5, 0.5, 0.5]], "relaxed_in": "r²SCANh", "starting_structure": "a calculated one from the Materials Project"}, "values": {"bulk_modulus_in_GPa": 86, "shear_modulus_in_GPa": 43, "Young's_modulus_in_GPa": 110}, "notes_on_the_results": {"notes": ["Elastic constants in GPa (atoms relaxed under strains of about 1%, averaged over magnetic domains): C₁₁ = 142, C₁₂ = 58.6, C₄₄ = 43.2.", "A polycrystal, by Hill's mean: bulk modulus 86.4 GPa, shear modulus 42.6 GPa, Young's modulus 110 GPa, Poisson's ratio 0.29."]}, "run_times": {"this_calculation": ["r²SCANh relaxation in a fixed cell for the elastic constants, 5 runs (6 atoms, 64 k-points, spin-polarised): from 25 s (2 steps) to 49 s (3 steps) on 16 vCPUs (AMD EPYC), summing to 3.1 min."]}}